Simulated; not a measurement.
{"material": "amorphous Zn₆₁Sn₂₁In₁₈ oxide", "family": "amorphous oxide semiconductors", "design": {"base": "Zn", "second": "In", "second_percent": 18, "third": "Sn", "third_percent": 21, "fourth": null, "fourth_percent": 0}, "nominal_atomic_percent": {"In": 7.83, "O": 56.52, "Sn": 9.13, "Zn": 26.52}, "method": "One cell of this glass, which learned potentials quenched from the melt and DFT then relaxed. One cell's values scatter about the glass's. Springs kept the hot anions from pairing. So fast a quench leaves more disorder than a real glass has, and the composition may really crystallise or unmix. VASP then calculated the cells in r²SCAN+rVV10 at one k-point, without spin. A cell counts as relaxed if no force is over 0.15 eV/Å. A learned potential proposes how the ions follow a strain or a field, and directions in which it slides are pinned. That can leave one cell's modulus a fifth too high. The moduli are Voigt's averages, an upper bound. Neighbours are counted within 1.32 times the cation's usual distance to its three nearest anions, and their means are over the cations. The mean bond length averages each kind of bond's median. The formation energy is from the elements' crystals and molecules, whose runs had their own cutoff and k-meshes, with no correction. The electrons' responses are plain r²SCAN's. The spectrum is of independent electrons on a finer mesh, with the empty bands raised by HSE06's shift. Tauc's line is fitted where α is 30,000 to 200,000 per cm, and no gap is given where it ends well below the cells' lowest transitions. The index is at 633 nm, from ε∞ in a finite field, with that spectrum's dispersion.", "check_against_measurements": {"summary": "Against measurements on dense films and bulk glasses of oxides and oxynitrides, this method's mean error, and its root-mean-square error in a change, were: density 1% low and 5% (45 cases); Young's modulus 18% low and 21% (29 cases); index 1% high and 3% (34 cases); dielectric constant κ 3% low and 37% (76 cases); Tauc gap 13% low and 23% (31 cases, and 1 with no value). Over amorphous materials of all sorts, they were 1% high and 2% for 50 bond lengths, and 1% high and 13% for 53 coordination numbers. No formation energy or thermal conductivity was compared.", "properties": {"density": {"bar": "met", "least_change_taken_as_resolved": "12%"}, "Young's modulus": {"bar": "missed, with an error in a change of 21% (23% among films), against a bar of 11% and 64% for predicting no change", "least_change_taken_as_resolved": "26%"}, "refractive index": {"bar": "missed, with an error in a change of 4.1% among films, against a bar of 3.5% and 19% for predicting no change", "least_change_taken_as_resolved": "7%"}, "dielectric constant κ": {"bar": "missed, with an error in a change of 37% (45% among films), against a bar of 15% and 90% for predicting no change", "least_change_taken_as_resolved": "57%"}, "mean bond length": {"bar": "missed, with an error in a change of 2.7% among films, against a bar of 2% and 22% for predicting no change", "least_change_taken_as_resolved": "4%"}, "mean coordination number": {"bar": "missed, with an error in a change of 13% (15% among films), against a bar of 10% and 69% for predicting no change", "least_change_taken_as_resolved": "17%"}}}, "atoms_in_the_cell": {"In": 8, "O": 57, "Sn": 9, "Zn": 27}, "density_g_per_cm3": 6.205, "youngs_modulus_gpa": 104.444, "mean_coordination": 4.886, "mean_bond_length_angstrom": 2.043, "formation_energy_ev_per_atom": -1.658, "bulk_modulus_gpa": 107.725, "shear_modulus_gpa": 39.018, "failures": [], "structure_from_the_learned_potential": {"cubic_cell_side_angstrom": 10.826, "positions_angstrom": {"In": [[9.226, 1.503, 6.823], [2.337, 8.371, 5.541], [0.791, 0.641, 4.872], [10.116, 3.647, 4.001], [1.885, 5.542, 3.175], [5.054, 4.43, 2.43], [1.155, 3.925, 6.737], [10.034, 6.585, 6.165]], "O": [[10.38, 10.185, 9.757], [8.845, 6.766, 3.008], [2.262, 9.46, 0.786], [9.601, 8.36, 5.027], [9.033, 7.469, 7.95], [10.696, 2.562, 5.781], [2.533, 0.901, 2.603], [6.277, 10.726, 6.827], [0.5, 4.171, 2.407], [0.746, 7.997, 6.897], [4.484, 4.219, 9.615], [0.7, 10.804, 7.016], [7.664, 9.781, 10.189], [4.966, 9.365, 9.425], [3.628, 5.942, 1.794], [0.278, 1.59, 0.586], [6.862, 8.877, 4.442], [7.83, 0.721, 2.109], [1.077, 9.472, 4.095], [0.116, 5.421, 7.769], [5.774, 2.446, 2.294], [3.469, 9.814, 6.694], [6.11, 7.955, 1.777], [8.851, 10.287, 7.368], [3.06, 6.715, 4.412], [3.131, 4.246, 6.196], [0.98, 7.251, 2.224], [6.961, 1.559, 9.675], [0.353, 5.24, 4.961], [3.108, 3.617, 3.203], [6.525, 4.953, 1.064], [8.039, 5.938, 5.847], [9.532, 2.122, 8.822], [5.968, 6.912, 9.295], [7.896, 5.037, 8.945], [5.64, 2.72, 5.071], [10.821, 1.681, 3.245], [7.534, 2.865, 6.92], [9.954, 9.567, 1.791], [1.662, 2.624, 8.349], [8.524, 7.131, 0.008], [8.054, 3.505, 4.029], [5.657, 5.126, 6.929], [5.182, 10.779, 1.199], [5.633, 0.265, 4.008], [2.572, 1.417, 5.58], [3.107, 6.935, 7.15], [5.588, 7.946, 6.727], [2.715, 0.48, 9.56], [10.687, 4.714, 10.442], [3.922, 9.065, 3.935], [2.921, 6.932, 9.84], [4.271, 1.94, 7.884], [8.518, 0.776, 4.922], [2.587, 3.351, 0.418], [5.836, 5.56, 4.133], [0.227, 7.639, 9.662]], "Sn": [[10.396, 9.174, 8.012], [9.622, 6.04, 9.486], [6.87, 4.322, 5.54], [4.376, 7.764, 8.419], [7.092, 1.685, 3.769], [1.569, 2.54, 1.935], [10.301, 8.187, 3.159], [2.572, 0.785, 7.517], [5.236, 9.606, 5.507]], "Zn": [[1.538, 6.692, 8.368], [6.521, 8.241, 10.679], [6.402, 9.743, 2.517], [8.772, 0.546, 9.689], [6.507, 1.324, 0.683], [7.697, 6.324, 1.57], [9.77, 0.68, 1.928], [4.396, 1.056, 2.648], [3.631, 2.852, 4.898], [7.369, 7.026, 4.272], [6.495, 10.423, 8.724], [1.541, 7.691, 0.345], [4.45, 7.446, 2.817], [0.229, 2.985, 9.784], [4.248, 5.933, 5.732], [5.881, 1.757, 6.865], [9.336, 8.864, 0.086], [3.32, 2.47, 9.711], [2.434, 9.743, 2.682], [3.882, 10.191, 10.76], [1.145, 0.001, 10.672], [3.253, 5.214, 10.801], [4.279, 3.983, 7.74], [7.103, 6.646, 7.596], [7.827, 3.153, 8.913], [8.266, 9.748, 5.53], [6.181, 5.105, 10.032]]}}, "structure_relaxed_by_dft": {"cubic_cell_side_angstrom": 10.767, "positions_angstrom": {"In": [[9.205, 1.499, 6.798], [2.315, 8.31, 5.507], [0.764, 0.641, 4.829], [10.041, 3.669, 3.963], [1.882, 5.512, 3.149], [5.019, 4.4, 2.405], [1.158, 3.917, 6.694], [9.977, 6.555, 6.137]], "O": [[10.327, 10.133, 9.718], [8.825, 6.682, 3.017], [2.248, 9.389, 0.788], [9.526, 8.325, 5.023], [8.968, 7.446, 7.913], [10.637, 2.575, 5.735], [2.492, 0.886, 2.589], [6.253, 10.656, 6.769], [0.481, 4.175, 2.368], [0.743, 7.96, 6.872], [4.475, 4.174, 9.578], [0.66, 10.762, 6.975], [7.616, 9.753, 10.176], [4.951, 9.327, 9.35], [3.607, 5.911, 1.763], [0.252, 1.579, 0.579], [6.824, 8.84, 4.385], [7.766, 0.688, 2.09], [1.049, 9.411, 4.08], [0.095, 5.384, 7.734], [5.724, 2.423, 2.263], [3.444, 9.726, 6.701], [6.097, 7.886, 1.769], [8.77, 10.247, 7.367], [3.06, 6.682, 4.367], [3.123, 4.222, 6.15], [0.975, 7.214, 2.217], [6.894, 1.561, 9.593], [0.378, 5.242, 4.926], [3.076, 3.588, 3.179], [6.506, 4.894, 1.06], [8.007, 5.9, 5.811], [9.492, 2.126, 8.788], [5.923, 6.878, 9.226], [7.867, 5.02, 8.895], [5.611, 2.711, 5.037], [10.744, 1.695, 3.221], [7.516, 2.852, 6.869], [9.871, 9.518, 1.813], [1.664, 2.606, 8.287], [8.468, 7.09, 0.022], [7.995, 3.496, 3.973], [5.638, 5.095, 6.906], [5.154, 10.7, 1.197], [5.58, 0.28, 3.998], [2.57, 1.363, 5.531], [3.086, 6.861, 7.098], [5.547, 7.885, 6.639], [2.696, 0.455, 9.508], [10.654, 4.698, 10.406], [3.883, 9.027, 3.915], [2.911, 6.903, 9.78], [4.256, 1.915, 7.838], [8.495, 0.778, 4.888], [2.553, 3.313, 0.396], [5.799, 5.532, 4.103], [0.222, 7.602, 9.613]], "Sn": [[10.321, 9.13, 7.976], [9.577, 6.011, 9.452], [6.839, 4.298, 5.509], [4.345, 7.744, 8.34], [7.051, 1.672, 3.746], [1.542, 2.531, 1.928], [10.242, 8.136, 3.163], [2.551, 0.769, 7.476], [5.195, 9.562, 5.453]], "Zn": [[1.535, 6.64, 8.328], [6.484, 8.188, 10.611], [6.425, 9.691, 2.476], [8.735, 0.563, 9.669], [6.448, 1.327, 0.659], [7.659, 6.271, 1.582], [9.7, 0.692, 1.912], [4.351, 1.033, 2.629], [3.616, 2.817, 4.869], [7.317, 6.993, 4.244], [6.477, 10.393, 8.677], [1.532, 7.626, 0.351], [4.436, 7.407, 2.798], [0.263, 2.967, 9.742], [4.252, 5.907, 5.686], [5.865, 1.747, 6.83], [9.278, 8.823, 0.108], [3.347, 2.422, 9.665], [2.411, 9.676, 2.672], [3.863, 10.099, 10.706], [1.141, 10.759, 10.635], [3.22, 5.174, 10.726], [4.254, 3.965, 7.702], [7.07, 6.621, 7.553], [7.79, 3.145, 8.86], [8.19, 9.707, 5.528], [6.156, 5.081, 9.976]]}}, "run_times": ["melt and quench on the learned potential PET-MAD-S 1.6 (with VASP's single points, to correct its pressure), 6 runs (99 to 104 atoms): 2,484 to 4,456 s each on 16 vCPUs (AMD EPYC, Intel Xeon).", "r²SCAN+rVV10 relaxation in VASP, 6 runs (99 to 104 atoms): 1,056 to 5,650 s each on 16 vCPUs (AMD EPYC, Intel Xeon).", "r²SCAN response to a field in VASP, 4 runs (99 to 101 atoms): 2,721 to 3,697 s each on 16 vCPUs (AMD EPYC, Intel Xeon).", "r²SCAN response to a field in VASP (again, by damped steps, as the Born charges had missed their sum rule) (101 atoms): 6,638 s on 16 vCPUs (AMD EPYC).", "r²SCAN+rVV10 force constants in VASP, 4 runs (99 to 101 atoms): 1,383 to 3,141 s each on 16 vCPUs (AMD EPYC, Intel Xeon).", "r²SCAN+rVV10 elastic constants in VASP, 6 runs (99 to 104 atoms): 2,427 to 7,227 s each on 16 vCPUs (AMD EPYC, Intel Xeon).", "HSE06 levels in VASP, 4 runs (99 to 101 atoms): 278 to 503 s each on 16 vCPUs (AMD EPYC).", "r²SCAN optical spectrum in VASP, 4 runs (99 to 101 atoms): 1,365 to 2,729 s each on 16 vCPUs (AMD EPYC, Intel Xeon)."]}